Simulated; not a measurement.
{"formula": "NbGe2", "space_group": "P6_222", "property": "core-level binding energy in X-ray photoemission", "of": {"line": "Ge 3d5/2"}, "method": {"name": "HSE06 without the valence electrons' spin–orbit coupling, with a core electron lifted to the Fermi level on one atom in a supercell of 54 atoms, and the valence electrons relaxed (ΔSCF)", "program": "dft", "known_error": "In our tests without moments, this calculation in HSE06 put 15 measured lines of elements past Ti too low by 0.4 to 2.8 eV, so only differences between one element's crystals should be set against measurements."}, "notes": ["The energies are the calculation's own, with no measured line to set their scale. In the supercell, the DFT code's search for a lower state of the electrons was off. Satellites, vibrations and surfaces are left out."], "values": {"binding_energy_from_the_fermi_level_eV": 28.88, "counted_from": "the Fermi level"}, "structure": {"cell": {"a": 4.979, "c": 6.776}, "sites": [["Nb", "3c", 0.5, 0, 0], ["Ge", "6i", 0.1633, 0.3266, 0]], "relaxed_in": "r²SCAN", "starting_structure": "a calculated one from the Materials Project"}, "ground_state": {"method": "r²SCAN", "program": "dft", "energy_above_hull_meV_per_atom": 0, "magnetic_order": "none"}, "notes_on_the_results": {"notes": ["The same calculation in plain r²SCAN gives 29.69 eV. Part of that difference is the core's own, and alike in all of the element's crystals."]}, "run_times": {"this_property": ["HSE06 single point (9 atoms, 288 k-points): 1.9 min on 16 vCPUs (AMD EPYC).", "HSE06 ΔSCF core-level binding energy from a ground state and a spin-polarised core-hole run (54 atoms, 48 k-points): 2.9 h on 32 vCPUs (Intel Xeon).", "r²SCAN single point (9 atoms, 288 k-points): 13 s on 4 vCPUs (AMD EPYC).", "r²SCAN ΔSCF core-level binding energy from a ground state and a spin-polarised core-hole run (54 atoms, 48 k-points): 5.7 min on 16 vCPUs (AMD EPYC).", "Together these used 96 vCPU-hours."]}}